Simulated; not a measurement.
{"defect": "interstitial C", "place": "3.2 Å into the Si₀.₇₅Ge₀.₂₅ from interface 1, the (001) interface of Si₀.₇₅Ge₀.₂₅ under Si", "stack": "Si₀.₇₅Ge₀.₂₅ on Si(001)", "series": ["interstitial C in a stack of Si₀.₇₅Ge₀.₂₅ on Si(001), by its depth at interface 1, the (001) interface of Si₀.₇₅Ge₀.₂₅ under Si"], "model": "The clean cell has 240 atoms and is 12.2 × 12.2 Å in the plane. It repeats 17 Å of Si₀.₇₅Ge₀.₂₅ and 16 Å of Si, with no vacuum. The cell is a coherent (001) superlattice of 17 Å of Si₀.₇₅Ge₀.₂₅ and 16 Å of Si, with Si's r²SCAN lattice constant in the plane (a = 5.444 Å). The Si₀.₇₅Ge₀.₂₅ is compressed by 0.9%. The alloy is quasi-random, with nearly its mean composition in each plane, and its band edges are those of a small cell that was chosen to match larger random ones'. It was built from the ideal lattices, and r²SCAN relaxed its atoms and, with the alloy ordered, its period.", "method": "Plane-wave PAW DFT in our DFT code, with waves that fade out about a cutoff of 510 eV and end at 561, the one k-point (¼, ¼, ¼) and 0.01 eV of Gaussian smearing. The meta-GGA r²SCAN and the screened hybrid HSE06 each relaxed all the atoms, at a fixed lattice. The learned potential PET-MAD, which knows no charge, relaxed 70 starts near this site and proposed 22 forms. Rough neutral single points, and then the relaxed states' orbitals, suggested which charges could be stable with the Fermi level between about -0.2 and 1.2 eV on HSE06's scale below. No charge past ±4 was tried, nor past ±2 in a cell that differs from the clean one only by an O atom or an added H. r²SCAN relaxed the likeliest forms, and some that were built by rule, with the charge +2, +1, 0, −1 or −2. In each charge that it held, it also relaxed any new form among the lowest two that another learned potential found from those forms and 32 or more distortions. That search had two rounds, whose starts and forms are counted together, repeats included. The second had more and other distortions, and handed up to twice as many forms to r²SCAN. HSE06 relaxed the lowest of them and further starts, with the charge +2, +1, 0, −1 or −2. Each charge's lowest state was then solved again, in every functional, with a free spin and a search for lower electronic states. A charge counts only if it stays at the defect. Its periodic images are removed by this study's own solution of Komsa and Pasquarello's model, with a Gaussian charge and a fitted dipole between layers of calculated permittivity, lined up at the far atoms. As a check, HSE06 relaxed each state again in a cell of twice the area, without that search. A layer's band edges are calculated apart, in the same functional on a k-mesh, and lined up by the potential at its inner atoms. They are the bulk material's, and lack a thin layer's confinement, though a monolayer's are those of the lone sheet. A crystal's have r²SCAN's shift from spin–orbit coupling, which nothing else has, and a glass's lie in the tails of its bands. No energy has vibrations or temperature.", "known_errors": "Against 10 measured levels of dangling bonds at Si and SiC under SiO₂, HSE06 was 0.58 eV off on average (28% of the gap). That failed our check, as it did no better between like cases than predicting no change. On Si its +1/0 levels were on average 0.31 eV too low (28%), and its 0/−1 levels 0.13 eV too high (12%). On SiC those of a C adatom over a second-layer C, which may not be the measured centre, were 2.01 eV too high (62%). Against 46 measured levels of main-group defects in bulk crystals, placed in the middle of such stacks' channels, HSE06 gave a value for 43, and was 0.13 eV off on average (7% of the gap). That missed our marks, but beat predicting no change between like cases. Against 24 measured levels of transition metals placed likewise, HSE06 was 0.18 eV off on average (13% of the gap). That passed our check. Against 7 measured valence offsets of heterojunctions, HSE06 was 0.12 eV off on average (23% of their size). That missed our marks, but beat predicting no change between like cases. HSE06's isotropic hyperfine couplings were a median of 22% from 9 measured ones. That missed our marks, but beat predicting no change between like cases. This stack's HSE06 barrier for holes from Si₀.₇₅Ge₀.₂₅ into Si, as a mean over its interfaces, is 0.04 eV (21%) over the median of 4 laboratories' measurements. A 4×4 k-mesh moved r²SCAN's formation energies of seven defects by up to 0.03 eV (about 1%) in a stack on Si that is 12 Å wide, and a Si vacancy's by 0.18 eV (about 5%) in one of 11 Å. The search for forms had one round unless the method says two, and it can miss a lower one, above all in a glass. After one round, a harder search put some charge over 0.1 eV lower in r²SCAN in 18 of 70 random defects, by 0.55 eV on average (19% of those formation energies) and up to 1.3. After two, a third round did so in 8 of 50 others, by 0.47 eV on average (23% of those formation energies) and up to 1.0. A state with fewer than two unpaired electrons had our DFT code's light search for lower electronic states, and its standard one lowered none of 180 such states. In 139 defects, VASP's r²SCAN levels on the same structures differed by 0.02 eV on average (0.8% of the first layer's HSE06 gap).", "notes": ["In HSE06's charge −2 the defect's rebonding has left Ge105 short of a bond, about 5 Å away and 2.2 Å into the Si₀.₇₅Ge₀.₂₅ from interface 1, the (001) interface of Si₀.₇₅Ge₀.₂₅ under Si. A carrier on such an atom counts as staying at the defect, but the place given and the model of the images don't follow it there. ", "In charge −1 it lies 1.0 Å into the Si₀.₇₅Ge₀.₂₅ from interface 1, the (001) interface of Si₀.₇₅Ge₀.₂₅ under Si.", "At a level outside the gap of Si₀.₇₅Ge₀.₂₅, one of the two charges would in time give its carrier to those bands. It stays at the defect here, since this thin cell's gap is wider or its own atoms hold it."], "conventions": "Edges, levels and orbitals count from each functional's own valence edge of Si₀.₇₅Ge₀.₂₅, where that layer comes nearest to the defect. A formation energy has the Fermi level there, and exchanges atoms with graphite. A solid element has its r²SCAN structure, a dense k-mesh, and no spin unless it's Cr, Mn, Fe, Co or Ni. Atoms keep their numbers in the clean stack. The near atoms' places count from the defect's centre, with z across the layers. Each is at its periodic image nearest that, so a bond may cross the cell's edge. An IAO charge is an atom's charge in our DFT code's intrinsic atomic orbitals. A distortion includes any shift of whole layers against each other, which so small a cell can exaggerate.", "band_edges_eV": {"HSE06": {"Si₀.₇₅Ge₀.₂₅": {"valence": 0.0, "conduction": 0.91}, "Si": {"valence": -0.26, "conduction": 0.87}}, "HISS": {"Si₀.₇₅Ge₀.₂₅": {"valence": 0.0, "conduction": 1.17}, "Si": {"valence": -0.28, "conduction": 1.13}}, "TASK": {"Si₀.₇₅Ge₀.₂₅": {"valence": 0.0, "conduction": 0.83}, "Si": {"valence": -0.25, "conduction": 0.76}}, "r²SCAN": {"Si₀.₇₅Ge₀.₂₅": {"valence": 0.0, "conduction": 0.57}, "Si": {"valence": -0.24, "conduction": 0.52}}, "G₀W₀ from HSE06, in the bulk crystal, on HSE06's scale, with no like correction to the defect's levels": {"known_error": "G₀W₀'s edges aren't shown to be better than the hybrids'. It has no vertex terms or vibrations, its gap of Si is 1.41 eV, or 26% over the 1.12 measured at room temperature, and a start from r²SCAN made seven crystals' gaps 6 to 15% narrower.", "Si₀.₇₅Ge₀.₂₅": {"valence": -0.55, "conduction": 0.62}, "Si": {"valence": -0.81, "conduction": 0.6}}}, "lowest held charges as the Fermi level rises through the gap of Si₀.₇₅Ge₀.₂₅": {"HSE06": ["+1", "0", "−1"], "HISS": ["+1", "0", "−1"], "TASK": ["0", "−1"], "r²SCAN": ["0", "−1"]}, "charge_transition_levels": [{"charges": "+1/0", "eV": {"HSE06": 0.02, "HISS": 0.18, "TASK": -0.19, "r²SCAN": -0.14}, "against Si₀.₇₅Ge₀.₂₅": {"in the gap": ["HSE06", "HISS"], "under the valence edge": ["TASK", "r²SCAN"]}, "in_HSE06": {"both_charges_can_be_the_lowest": true, "mass_weighted_distortion_angstrom_root_u": 1.0, "from the edges of Si₀.₇₅Ge₀.₂₅, eV": {"over_valence": 0.02, "under_conduction": 0.89}, "from the edges of Si, eV": {"over_valence": 0.28, "under_conduction": 0.85}, "at the fixed atoms of charge +1": {"vertical_level_eV": 0.12, "relaxation_energy_eV": 0.1}, "at the fixed atoms of charge 0": {"vertical_level_eV": -0.07, "relaxation_energy_eV": 0.09}, "eV in a cell of twice the area": 0.02}}, {"charges": "0/−1", "eV": {"HSE06": 0.69, "HISS": 0.92, "TASK": 0.58, "r²SCAN": 0.41}, "against Si₀.₇₅Ge₀.₂₅": {"in the gap": ["HSE06", "HISS", "TASK", "r²SCAN"]}, "in_HSE06": {"both_charges_can_be_the_lowest": true, "mass_weighted_distortion_angstrom_root_u": 17.3, "note": "The two charges differ in their bonds, so the distortion and any relaxation energy include that rebonding, which may have a barrier.", "from the edges of Si₀.₇₅Ge₀.₂₅, eV": {"over_valence": 0.69, "under_conduction": 0.22}, "from the edges of Si, eV": {"over_valence": 0.95, "under_conduction": 0.17}, "at the fixed atoms of charge 0": {"vertical_level_eV": 0.76, "relaxation_energy_eV": 0.07}, "at the fixed atoms of charge −1": {"vertical_level_eV": 0.56, "relaxation_energy_eV": 0.13}, "eV in a cell of twice the area": 0.71}}, {"charges": "−1/−2", "eV": {"HSE06": 1.08, "HISS": 1.46, "TASK": 0.98, "r²SCAN": 0.79}, "against Si₀.₇₅Ge₀.₂₅": {"over the conduction edge": ["HSE06", "HISS", "TASK", "r²SCAN"]}, "in_HSE06": {"both_charges_can_be_the_lowest": true, "mass_weighted_distortion_angstrom_root_u": 12.8, "note": "The two charges differ in their bonds, so the distortion and any relaxation energy include that rebonding, which may have a barrier.", "from the edges of Si₀.₇₅Ge₀.₂₅, eV": {"over_valence": 1.08, "under_conduction": -0.16}, "from the edges of Si, eV": {"over_valence": 1.34, "under_conduction": -0.21}, "at the fixed atoms of charge −2": {"vertical_level_eV": 0.72, "relaxation_energy_eV": 0.36}, "eV in a cell of twice the area": 1.09}}], "U = E(q+1) + E(q−1) − 2E(q), in eV, by q": {"0": {"HSE06": 0.67, "HISS": 0.74, "TASK": 0.77, "r²SCAN": 0.55}, "−1": {"HSE06": 0.38, "HISS": 0.54, "TASK": 0.4, "r²SCAN": 0.38}}, "charge_states": [{"charge": "+1", "formation_energy_eV": {"HSE06": 3.52, "HISS": 3.49, "r²SCAN": 3.52}, "in_HSE06": {"net_spin_moment_mu_B": 1, "atoms": [{"atom": "C241", "bonds_angstrom": {"Si107": 1.766, "Si95": 1.846, "Si97": 1.848}, "bond_angles_degrees": [106.0, 110.0, 144.0], "iao_charge": -0.86}, {"atom": "Si95", "bonds_angstrom": {"C241": 1.846, "Si88": 2.33, "Ge84": 2.376, "Ge105": 2.492}, "bond_angles_degrees": [103.3, 105.5, 105.8, 105.9, 115.4, 121.5], "iao_charge": 0.36, "iao_charge_in_the_clean_stack": 0.05}, {"atom": "Si107", "bonds_angstrom": {"C241": 1.766, "Si118": 2.288, "Si114": 2.29}, "bond_angles_degrees": [113.0, 113.5, 133.4], "iao_charge": 0.57, "iao_charge_in_the_clean_stack": 0.0}, {"atom": "Si97", "bonds_angstrom": {"C241": 1.848, "Si82": 2.329, "Si87": 2.343, "Si102": 2.453}, "bond_angles_degrees": [101.9, 104.1, 106.4, 107.9, 114.8, 122.1], "iao_charge": 0.32, "iao_charge_in_the_clean_stack": 0.0}], "new_bonds_angstrom": {"Si95–C241": 1.85, "Si97–C241": 1.85, "Si107–C241": 1.77}, "broken_bonds_angstrom": {"Si95–Si107": 2.88, "Si97–Si107": 2.96}, "largest_move_of_a_host_atom_angstrom": {"within 5 Å": 0.71, "beyond": 0.12}, "hirshfeld_spins": {"C241": 0.43}, "hyperfine_couplings_MHz": [{"atom": "C241", "isotope": "C-13", "isotropic": 57.2, "principal_values": [7.5, 7.7, 156.4]}, {"atom": "Si114", "isotope": "Si-29", "isotropic": -29.9, "principal_values": [-42.6, -23.9, -23.3]}, {"atom": "Si118", "isotope": "Si-29", "isotropic": -29.3, "principal_values": [-42.3, -23.0, -22.4]}, {"atom": "Si107", "isotope": "Si-29", "isotropic": 40.3, "principal_values": [38.8, 40.2, 42.0]}], "localised_orbitals": [{"eV": 0.21, "spin": "down", "filling": 0.0, "share_on_the_near_atoms": 0.7, "largest_shares": {"C241": 0.34}}, {"eV": 0.45, "spin": "up", "filling": 0.0, "share_on_the_near_atoms": 0.56, "largest_shares": {"Si107": 0.32}}, {"eV": 0.46, "spin": "down", "filling": 0.0, "share_on_the_near_atoms": 0.56, "largest_shares": {"Si107": 0.31}}], "included_correction_for_periodic_images_eV": 0.05, "near_atoms_angstrom": {"C241": [0.0, 0.0, 0.03], "Si107": [0.07, 0.03, 1.79], "Si95": [1.65, 0.59, -0.55], "Si97": [-1.66, -0.59, -0.53], "Si82": [-2.43, 1.23, -1.76], "Si87": [-1.19, -2.5, -1.8], "Ge84": [2.47, -1.25, -1.82], "Si88": [1.23, 2.53, -1.77], "Si114": [0.7, -1.98, 2.7], "Si118": [-0.62, 2.02, 2.7], "Ge78": [-0.59, 1.84, -3.15], "Si74": [0.61, -1.88, -3.17], "Si102": [-3.45, -1.16, 1.06], "Ge105": [3.46, 1.18, 1.05], "Si104": [1.23, -3.6, 1.08], "Si103": [-1.18, 3.65, 1.09], "Ge93": [-3.06, 2.99, -0.27]}}, "change of HSE06's formation energy in a cell of twice the area, eV": 0.0, "higher_forms_without_the_electronic_search": {"r²SCAN": [{"eV_higher": 0.03, "net_spin_moment_mu_B": 1, "new_bonds_angstrom": {"Si97–C241": 1.77, "Si102–C241": 1.85, "Si107–C241": 1.85}, "broken_bonds_angstrom": {"Si97–Si102": 2.94, "Si97–Si107": 2.89}}, {"eV_higher": 0.1, "net_spin_moment_mu_B": 1, "new_bonds_angstrom": {"Si114–C241": 1.84, "Si117–C241": 1.84, "Si127–C241": 1.77}, "broken_bonds_angstrom": {"Si114–Si127": 2.93, "Si117–Si127": 2.88}}, {"eV_higher": 0.19, "net_spin_moment_mu_B": 1, "new_bonds_angstrom": {"Si97–C241": 1.85, "Si107–C241": 1.77, "Si114–C241": 1.85}, "broken_bonds_angstrom": {"Si97–Si107": 2.87, "Si107–Si114": 2.94}}, {"eV_higher": 0.22, "net_spin_moment_mu_B": 1, "new_bonds_angstrom": {"Si97–C241": 1.85, "Si102–C241": 1.77, "Si117–C241": 1.84}, "broken_bonds_angstrom": {"Si97–Si102": 2.89, "Si102–Si117": 2.91}}, {"eV_higher": 0.59, "net_spin_moment_mu_B": 1, "new_bonds_angstrom": {"Si94–C241": 1.85, "Ge106–C241": 1.86, "Si117–C241": 1.85}, "broken_bonds_angstrom": {"Si94–Ge106": 2.99, "Ge106–Si117": 2.94}}, {"eV_higher": 1.17, "net_spin_moment_mu_B": 1, "new_bonds_angstrom": {"Si97–C241": 1.74, "Si107–C241": 1.74}, "broken_bonds_angstrom": {"Si97–Si107": 3.48}}]}}, {"charge": "0", "formation_energy_eV": {"HSE06": 3.54, "HISS": 3.67, "r²SCAN": 3.38}, "in_HSE06": {"net_spin_moment_mu_B": 0, "atoms": [{"atom": "C241", "bonds_angstrom": {"Si107": 1.731, "Si95": 1.803, "Si97": 1.809}, "bond_angles_degrees": [106.2, 109.1, 144.7], "iao_charge": -1.15}, {"atom": "Si95", "bonds_angstrom": {"C241": 1.803, "Si88": 2.314, "Ge84": 2.363, "Ge105": 2.497}, "bond_angles_degrees": [104.1, 104.2, 104.2, 107.6, 115.0, 122.3], "iao_charge": 0.42, "iao_charge_in_the_clean_stack": 0.05}, {"atom": "Si107", "bonds_angstrom": {"C241": 1.731, "Si118": 2.29, "Si114": 2.292}, "bond_angles_degrees": [115.1, 115.6, 129.2], "iao_charge": 0.63, "iao_charge_in_the_clean_stack": 0.0}, {"atom": "Si97", "bonds_angstrom": {"C241": 1.809, "Si82": 2.316, "Si87": 2.328, "Si102": 2.457}, "bond_angles_degrees": [102.4, 104.8, 105.7, 106.8, 114.5, 123.0], "iao_charge": 0.37, "iao_charge_in_the_clean_stack": 0.0}], "new_bonds_angstrom": {"Si95–C241": 1.8, "Si97–C241": 1.81, "Si107–C241": 1.73}, "broken_bonds_angstrom": {"Si95–Si107": 2.83, "Si97–Si107": 2.88}, "largest_move_of_a_host_atom_angstrom": {"within 5 Å": 0.65, "beyond": 0.13}, "localised_orbitals": [{"eV": -0.13, "spin": "both", "filling": 1.0, "share_on_the_near_atoms": 0.62, "largest_shares": {"C241": 0.27}}], "included_correction_for_periodic_images_eV": 0.0, "near_atoms_angstrom": {"C241": [0.0, 0.0, 0.0], "Si107": [0.05, 0.03, 1.73], "Si95": [1.61, 0.59, -0.56], "Si97": [-1.62, -0.59, -0.53], "Si82": [-2.44, 1.21, -1.75], "Ge84": [2.48, -1.22, -1.81], "Si87": [-1.21, -2.5, -1.8], "Si88": [1.26, 2.53, -1.77], "Si114": [0.67, -1.95, 2.71], "Si118": [-0.59, 1.99, 2.71], "Ge78": [-0.59, 1.84, -3.12], "Si74": [0.61, -1.88, -3.15], "Si102": [-3.43, -1.15, 1.04], "Ge105": [3.44, 1.18, 1.03], "Si104": [1.22, -3.57, 1.09], "Si103": [-1.17, 3.63, 1.1], "Ge93": [-3.04, 2.98, -0.26]}}, "change of HSE06's formation energy in a cell of twice the area, eV": 0.0, "higher_forms_without_the_electronic_search": {"r²SCAN": [{"eV_higher": 0.04, "net_spin_moment_mu_B": 0, "new_bonds_angstrom": {"Si97–C241": 1.74, "Si102–C241": 1.81, "Si107–C241": 1.81}, "broken_bonds_angstrom": {"Si97–Si102": 2.88, "Si97–Si107": 2.83}}, {"eV_higher": 0.13, "net_spin_moment_mu_B": 0, "new_bonds_angstrom": {"Si114–C241": 1.81, "Si117–C241": 1.8, "Si127–C241": 1.73}, "broken_bonds_angstrom": {"Si114–Si127": 2.86, "Si117–Si127": 2.82}}, {"eV_higher": 0.19, "net_spin_moment_mu_B": 0, "new_bonds_angstrom": {"Si97–C241": 1.81, "Si107–C241": 1.74, "Si114–C241": 1.81}, "broken_bonds_angstrom": {"Si97–Si107": 2.81, "Si107–Si114": 2.88}}, {"eV_higher": 0.26, "net_spin_moment_mu_B": 0, "new_bonds_angstrom": {"Si97–C241": 1.81, "Si102–C241": 1.74, "Si117–C241": 1.81}, "broken_bonds_angstrom": {"Si97–Si102": 2.82, "Si102–Si117": 2.85}}, {"eV_higher": 0.75, "net_spin_moment_mu_B": 0, "new_bonds_angstrom": {"Si94–C241": 1.81, "Ge106–C241": 1.83, "Si117–C241": 1.81}, "broken_bonds_angstrom": {"Si94–Ge106": 2.93, "Ge106–Si117": 2.88}}]}}, {"charge": "−1", "formation_energy_eV": {"HSE06": 4.23, "HISS": 4.6, "r²SCAN": 3.78}, "in_HSE06": {"net_spin_moment_mu_B": 1, "atoms": [{"atom": "C241", "bonds_angstrom": {"Si102": 1.762, "Si117": 1.795, "Si112": 1.8}, "bond_angles_degrees": [102.7, 114.1, 143.1], "iao_charge": -1.14}, {"atom": "Si102", "bonds_angstrom": {"C241": 1.762, "Si92": 2.28, "Si97": 2.28}, "bond_angles_degrees": [112.8, 114.1, 129.8], "iao_charge": 0.34, "iao_charge_in_the_clean_stack": 0.0}, {"atom": "Si112", "bonds_angstrom": {"C241": 1.8, "Si130": 2.318, "Si122": 2.328, "Si110": 2.429}, "bond_angles_degrees": [105.0, 105.2, 105.4, 105.9, 114.8, 121.0], "iao_charge": 0.39, "iao_charge_in_the_clean_stack": 0.0}, {"atom": "Si117", "bonds_angstrom": {"C241": 1.795, "Si121": 2.322, "Si127": 2.324, "Ge106": 2.482}, "bond_angles_degrees": [104.2, 104.6, 105.3, 106.3, 114.1, 122.8], "iao_charge": 0.41, "iao_charge_in_the_clean_stack": 0.02}], "new_bonds_angstrom": {"Si102–C241": 1.76, "Si112–C241": 1.8, "Si117–C241": 1.79}, "broken_bonds_angstrom": {"Si102–Si112": 2.78, "Si102–Si117": 2.98}, "largest_move_of_a_host_atom_angstrom": {"within 5 Å": 0.72, "beyond": 0.13}, "hirshfeld_spins": {"Si102": 0.34}, "hyperfine_couplings_MHz": [{"atom": "Si102", "isotope": "Si-29", "isotropic": -116.2, "principal_values": [-211.7, -68.7, -68.3]}, {"atom": "Si112", "isotope": "Si-29", "isotropic": -52.4, "principal_values": [-53.3, -52.8, -51.3]}, {"atom": "Si110", "isotope": "Si-29", "isotropic": -39.4, "principal_values": [-41.8, -40.1, -36.1]}, {"atom": "Si87", "isotope": "Si-29", "isotropic": -27.2, "principal_values": [-32.3, -25.3, -24.1]}], "localised_orbitals": [{"eV": 0.2, "spin": "up", "filling": 1.0, "share_on_the_near_atoms": 0.71, "largest_shares": {"C241": 0.34}}, {"eV": 0.22, "spin": "down", "filling": 1.0, "share_on_the_near_atoms": 0.71, "largest_shares": {"C241": 0.34}}, {"eV": 0.55, "spin": "up", "filling": 1.0, "share_on_the_near_atoms": 0.56, "largest_shares": {"Si102": 0.3}}], "included_correction_for_periodic_images_eV": 0.04, "near_atoms_angstrom": {"Si107": [-0.02, 0.02, 1.08], "Si97": [-1.64, -0.59, -0.53], "Si95": [1.8, 0.64, -0.3], "Si114": [0.61, -1.79, 2.48], "Si118": [-0.6, 1.86, 2.47], "Si82": [-2.33, 1.24, -1.75], "Ge84": [2.44, -1.19, -1.72], "Si88": [1.26, 2.48, -1.66], "Si87": [-1.13, -2.47, -1.8], "Ge78": [-0.52, 1.86, -3.15], "Si74": [0.66, -1.87, -3.16], "Si102": [-3.68, -1.02, 0.4], "Si104": [1.21, -3.6, 1.09], "Ge105": [3.68, 1.24, 1.06], "Si103": [-1.17, 3.73, 1.13], "Ge93": [-2.99, 2.97, -0.24], "C241": [-3.64, -1.2, 2.15], "Si127": [-1.13, -2.43, 3.93], "Si122": [-2.36, 1.28, 3.93], "Si117": [-3.07, -2.81, 2.71], "Si112": [-4.16, 0.42, 2.73], "Si110": [-4.78, 2.17, 1.16], "Ge106": [-2.48, -4.64, 1.14], "Si92": [-5.56, -1.89, -0.54], "Si121": [-4.82, -3.68, 3.96], "Si130": [-6.07, 0.03, 3.99]}}, "change of HSE06's formation energy in a cell of twice the area, eV": 0.02, "higher_forms_without_the_electronic_search": {"HSE06": [{"eV_higher": 0.07, "net_spin_moment_mu_B": 1, "new_bonds_angstrom": {"Si97–C241": 1.77, "Si102–C241": 1.8, "Si107–C241": 1.8}, "broken_bonds_angstrom": {"Si97–Si102": 3.03, "Si97–Si107": 2.71}}], "r²SCAN": [{"eV_higher": 0.06, "net_spin_moment_mu_B": 1, "new_bonds_angstrom": {"Si97–C241": 1.77, "Si102–C241": 1.8, "Si107–C241": 1.8}, "broken_bonds_angstrom": {"Si97–Si102": 3.03, "Si97–Si107": 2.7}}, {"eV_higher": 0.12, "net_spin_moment_mu_B": 1, "new_bonds_angstrom": {"Si114–C241": 1.8, "Si117–C241": 1.8, "Si127–C241": 1.77}, "broken_bonds_angstrom": {"Si114–Si127": 3.02, "Si117–Si127": 2.7}}, {"eV_higher": 0.25, "net_spin_moment_mu_B": 1, "new_bonds_angstrom": {"Si97–C241": 1.8, "Si107–C241": 1.77, "Si114–C241": 1.8}, "broken_bonds_angstrom": {"Si97–Si107": 2.66, "Si107–Si114": 3.06}}, {"eV_higher": 0.3, "net_spin_moment_mu_B": 1, "new_bonds_angstrom": {"Si97–C241": 1.8, "Si102–C241": 1.77, "Si117–C241": 1.79}, "broken_bonds_angstrom": {"Si97–Si102": 2.67, "Si102–Si117": 3.03}}, {"eV_higher": 0.83, "net_spin_moment_mu_B": 1, "new_bonds_angstrom": {"Si94–C241": 1.79, "Ge106–C241": 1.87, "Si117–C241": 1.8}, "broken_bonds_angstrom": {"Si94–Ge106": 3.08, "Ge106–Si117": 2.76}}, {"eV_higher": 0.87, "net_spin_moment_mu_B": 1, "new_bonds_angstrom": {"Ge106–C241": 1.9, "Si117–C241": 1.76, "Si121–C241": 1.79}, "broken_bonds_angstrom": {"Ge106–Si117": 3.1, "Si117–Si121": 2.69}}, {"eV_higher": 1.07, "net_spin_moment_mu_B": 1, "new_bonds_angstrom": {"Si97–C241": 1.77, "Si102–C241": 1.77}, "broken_bonds_angstrom": {"Si97–Si102": 3.21}}]}}, {"charge": "−2", "formation_energy_eV": {"HSE06": 5.31, "HISS": 6.05, "r²SCAN": 4.57}, "in_HSE06": {"net_spin_moment_mu_B": 0, "atoms": [{"atom": "C241", "bonds_angstrom": {"Si102": 1.793, "Si97": 1.8, "Si107": 1.801}, "bond_angles_degrees": [94.8, 124.9, 140.2], "iao_charge": -1.11}, {"atom": "Si95", "bonds_angstrom": {"Si88": 2.356, "Si107": 2.393, "Ge84": 2.399, "Si97": 2.55}, "bond_angles_degrees": [64.8, 98.2, 101.1, 108.0, 125.3, 125.7], "iao_charge": -0.01, "iao_charge_in_the_clean_stack": 0.05}, {"atom": "Ge105", "bonds_angstrom": {"Si115": 2.422, "Si100": 2.451, "Ge120": 2.474}, "bond_angles_degrees": [100.0, 101.5, 102.6], "iao_charge": -0.21, "iao_charge_in_the_clean_stack": -0.07}, {"atom": "Si97", "bonds_angstrom": {"C241": 1.8, "Si82": 2.294, "Si87": 2.308, "Si95": 2.55}, "bond_angles_degrees": [97.4, 107.3, 107.8, 109.1, 111.2, 121.3], "iao_charge": 0.26, "iao_charge_in_the_clean_stack": 0.0}, {"atom": "Si102", "bonds_angstrom": {"C241": 1.793, "Si117": 2.333, "Si112": 2.341, "Si92": 2.442}, "bond_angles_degrees": [104.0, 104.9, 105.1, 105.5, 111.3, 126.0], "iao_charge": 0.38, "iao_charge_in_the_clean_stack": 0.0}], "new_bonds_angstrom": {"Si95–Si97": 2.55, "Si97–C241": 1.8, "Si102–C241": 1.79, "Si107–C241": 1.8}, "broken_bonds_angstrom": {"Si95–Ge105": 2.77, "Si97–Si102": 3.19}, "largest_move_of_a_host_atom_angstrom": {"within 5 Å": 0.9, "beyond": 0.31}, "localised_orbitals": [{"eV": 0.56, "spin": "both", "filling": 1.0, "share_on_the_near_atoms": 0.69, "largest_shares": {"C241": 0.32}}, {"eV": 0.71, "spin": "both", "filling": 1.0, "share_on_the_near_atoms": 0.44, "largest_shares": {"Si97": 0.14, "Ge105": 0.12, "Si95": 0.08, "Si107": 0.06}}], "included_correction_for_periodic_images_eV": 0.16, "near_atoms_angstrom": {"Si95": [1.14, 0.41, -0.46], "Si107": [-0.21, -0.06, 1.47], "Si97": [-1.21, -0.45, -0.96], "C241": [-1.76, -0.62, 0.75], "Si88": [1.15, 2.43, -1.67], "Ge84": [2.37, -1.22, -1.71], "Si114": [0.69, -1.85, 2.62], "Si118": [-0.55, 1.92, 2.62], "Si82": [-2.4, 1.27, -1.89], "Si87": [-1.15, -2.54, -1.93], "Ge105": [3.4, 1.17, 0.94], "Si102": [-3.4, -1.14, 1.25], "Ge78": [-0.58, 1.92, -3.24], "Si74": [0.67, -1.94, -3.23], "Si104": [1.24, -3.57, 1.11], "Si103": [-1.15, 3.64, 1.12], "Ge93": [-2.99, 2.94, -0.27], "Si115": [3.08, 3.03, 2.46], "Si117": [-3.01, -3.03, 2.56], "Si112": [-4.25, 0.62, 2.55], "Ge120": [4.31, -0.56, 2.47], "Si92": [-5.23, -1.76, -0.24], "Si100": [5.45, 1.79, -0.25]}}, "change of HSE06's formation energy in a cell of twice the area, eV": 0.03, "higher_forms_without_the_electronic_search": {"r²SCAN": [{"eV_higher": 0.03, "net_spin_moment_mu_B": 0, "new_bonds_angstrom": {"Si114–C241": 1.8, "Si117–C241": 1.79, "Si127–C241": 1.8}, "broken_bonds_angstrom": {"Si117–Si127": 3.17}}, {"eV_higher": 0.21, "net_spin_moment_mu_B": 0, "new_bonds_angstrom": {"Si97–C241": 1.8, "Si102–C241": 1.8, "Si117–C241": 1.79}, "broken_bonds_angstrom": {"Si102–Si117": 3.18}}, {"eV_higher": 0.76, "net_spin_moment_mu_B": 0, "new_bonds_angstrom": {"Si94–C241": 1.79, "Ge106–C241": 1.89, "Si117–C241": 1.8}, "broken_bonds_angstrom": {"Si94–Ge106": 3.2}}]}}], "charges_tried_and_not_held": {"HSE06": {"+2": "a hole lay in the stack's own filled states, wholly or in part"}}, "agreement_of_the_functionals": {"formation_energies_of_one_sign": "4 of 4"}, "run_times": ["r²SCAN relaxation in our DFT code (240 atoms): 38 s on 16 vCPUs (AMD EPYC).", "search of the defect's forms with the learned potential PET-MAD, 2 runs (241 atoms): 259 to 321 s each on 16 vCPUs (AMD EPYC).", "r²SCAN single point with a search for lower states in our DFT code (240 atoms): 121 s on 16 vCPUs (AMD EPYC).", "r²SCAN rough single points on the proposed forms in our DFT code, 4 runs (241 atoms): 111 to 160 s each on 16 vCPUs (AMD EPYC 9755, Intel Xeon 6975P-C).", "r²SCAN relaxation in our DFT code, 47 runs (240 to 241 atoms): 10 to 28 s each on one H100.", "relaxations with a learned potential, and not DFT, 8 runs (241 atoms): 5 to 11 s each on one shared H100.", "r²SCAN single point with a search for lower states in our DFT code, 7 runs (241 atoms): 12 to 26 s each on one H100.", "HSE06 relaxation in our DFT code, 2 runs (240 to 480 atoms): 15 to 34 s each on one H200.", "HSE06 single point with a search for lower states in our DFT code (240 atoms): 36 s on one H200.", "HSE06 relaxation in our DFT code, 11 runs (241 to 481 atoms): 23 to 80 s each on one H100.", "HSE06 single point with a search for lower states in our DFT code, 9 runs (241 atoms): 40 to 49 s each on one H100.", "HISS single point with a search for lower states in our DFT code, 4 runs (241 atoms): 54 to 65 s each on one H100.", "HISS single point with a search for lower states in our DFT code (240 atoms): 59 s on one H200.", "TASK single point with a search for lower states in our DFT code, 4 runs (241 atoms): 12 to 16 s each on one H100.", "TASK single point with a search for lower states in our DFT code (240 atoms): 140 s on 16 vCPUs (AMD EPYC)."]}